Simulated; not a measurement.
{"formula": "CaLaNi2Pt6B2", "space_group": "Cmmm", "property": "Bader charges", "method": {"name": "r²SCAN, with Bader's analysis of the density", "program": "our DFT code", "known_error": "In our tests on over 100 crystals, our DFT code's and VASP's mean charges of an element differed by 0.01 e in the median, and by about 0.3 e at most, in perchlorates, where our DFT code's match a calculation with all the electrons."}, "notes": ["A Bader charge is not an oxidation state: in a salt it's usually smaller, and in an alloy it also counts how the atoms share the space.", "Our own script averages the atoms' charges, and gives any maximum of the density on a bond between two like atoms of a non-metal or metalloid to those atoms.", "Electrons between the atoms, as in an electride, count as an atom's unless the density has a maximum there.", "The values leave out spin–orbit coupling."], "caution": "The crystal's structure or ground state is in some doubt; see the notes after the results.", "values": {"mean_charges_e": {"Ca": 1.44, "La": 1.69, "Ni": 0.07, "Pt": -0.65, "B": 0.32}, "mean_basin_volumes_Å3": {"Ca": 12.1, "La": 20.8, "Ni": 12.6, "Pt": 19.2, "B": 6.4}}, "structure": {"cell": {"a": 5.452, "b": 9.43, "c": 7.238}, "sites": [["Ca", "2a", 0, 0, 0], ["La", "2d", 0, 0, 0.5], ["Ni", "4j", 0, 0.3442, 0.5], ["Pt", "4l", 0, 0.5, 0.2036], ["Pt", "8m", 0.25, 0.25, 0.2127], ["B", "4i", 0, 0.3296, 0]], "relaxed_in": "r²SCAN", "starting_structure": "a calculated one from the Open Quantum Materials Database"}, "ground_state": {"method": "r²SCAN", "program": "our DFT code", "energy_above_hull_meV_per_atom": 40, "magnetic_order": "antiferromagnetic", "kind_of_order_is_decided_in_this_method": false}, "notes_on_the_results": {"notes": ["The remaining notes are on the crystal's structure and ground state.", "The crystal's relaxation began in space group P6/mmm with 12 atoms in the primitive cell, and didn't keep that symmetry.", "The magnetic order is undecided, since the lowest states are too close to rank with confidence. Only some starts reach its moments, and DFT often gives such a metal moments that the real one lacks, so this one's may not be real."]}, "run_times": {"this_property": ["Our DFT code, r²SCAN single point with Bader charges (24 atoms, 350 k-points, spin-polarised): 2.3 min on 16 vCPUs (AMD EPYC)."]}}